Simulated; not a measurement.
{"formula": "Li2Sc2USe6", "space_group": "C2/m", "property": "magnetic ground state among collinear orders", "method": {"name": "r²SCAN", "program": "dft", "known_error": "On compounds of Ce, Yb and the actinides in our tests, it told rightly whether a magnet has a net moment or is an antiferromagnet in 29 of 41, and gave moments to 30 of 43 that have no magnetic order. Its competing phases and elements may have used any of our builds. Put on one zero, their energies agreed within 0.13 meV per atom in nine of ten, but about one magnetic run in fifty ended in another state."}, "notes": ["The moments are spins alone, and a site's is that within a sphere whose radius is about 0.4 of its atom's shortest bond.", "A label such as Se1 counts that element's sites, in the structure's order.", "The values with spin–orbit coupling rest on a further run, with no atom moved and the spins started along c. All the others leave it out. A small change in an actinide's spin doesn't show that the coupling matters little.", "A partly filled 5f shell has several states in r²SCAN, and a calculation can end in one that is up to 0.1 eV per atom above the lowest, with another gap and another ranking of the magnetic orders.", "The moments on uranium are the spins alone, without the orbital moment, which opposes the spin and is usually as large or larger. The real moments on uranium, and their order, may be quite different, or they may vanish.", "The fillings of the 5f orbitals in these states weren't compared, so some of the difference between them may not be a coupling of the spins.", "r²SCAN puts the filled 5f levels of uranium too high and the empty ones too low, so the real gap may be much wider than r²SCAN's."], "caution": "Some of these results are doubtful; see the notes after them.", "structure": {"cell": {"a": 6.822, "b": 11.926, "c": 6.826, "beta": 109.56}, "sites": [["Li", "4g", 0, 0.1678, 0], ["Sc", "4h", 0, 0.3332, 0.5], ["U", "2c", 0, 0, 0.5], ["Se", "4i", 0.2622, 0, 0.2586], ["Se", "8j", 0.2494, 0.1743, 0.7407]], "relaxed_in": "r²SCAN", "starting_structure": "a calculated one from the Alexandria database"}, "values": {"magnetic_order": "antiferromagnetic", "kind_of_order_is_decided_in_this_method": true, "net_moment_μB_per_formula_unit": 0.0, "site_moments_μB": {"U": [1.98, -1.98], "Se1": [0.03, -0.03]}, "with_spin_orbit": {"sizes_of_spin_moments_μB": {"U": 1.84}}, "without_it_on_the_same_k_points": {"sizes_of_spin_moments_μB": {"U": 1.98}}, "list_of_orders": [{"order": "the ground state's order (spins opposed in all of the U–U pairs at 6.82 Å and half at 6.88 Å)", "energy_meV_per_magnetic_atom": -18.1}, {"order": "spins opposed in half of the U–U pairs at 6.82 Å and half at 6.88 Å", "energy_meV_per_magnetic_atom": -18.0}, {"order": "parallel spins", "energy_meV_per_magnetic_atom": 0}, {"order": "spins opposed in half of the U–U pairs at 6.82 Å and none at 6.88 Å", "energy_meV_per_magnetic_atom": 0.3}]}, "ground_state": {"method": "r²SCAN", "program": "dft", "energy_above_hull_meV_per_atom": 21}, "notes_on_the_results": {"notes": ["By their coarse meshes of k-points, the list's energies can be several meV off.", "Spins are opposed in all of the U–U pairs at 6.82 Å and in half at 6.87 Å. The spins form alternating (1 1 −1) layers, 5.1 Å apart. With its spins parallel, the net moment is 2.00 μB per formula unit, which counts the spin outside the spheres too.", "This is the lowest state found from seven collinear starts. The list's distances and energies, per U, are from rougher runs with fewer k-points, on the structure relaxed from parallel spins. With the two compared states relaxed and with the full k-points, this state lies 21 meV per U below parallel spins. The list leaves out further states, from +0.6 up.", "In its magnetic order, a distortion strains the crystal by up to 0.3%, which is averaged out in the structure that is given."]}}